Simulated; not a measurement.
{"formula": "Cs4CdSb2Cl12", "space_group": "R-3m", "property": "large polarons", "method": {"name": "r²SCAN+rVV10, by Fröhlich's model and Feynman's solution of it, from the band masses, the Born charges and the vibrations at Γ, with the response to a field in r²SCAN", "program": "dft", "known_error": "In our tests on six simple semiconductors and halides, the electrons' coupling lay within 20% of the value that follows from measurements in five (listed by Devreese, arXiv:cond-mat/0004497) and was half of it in CuCl (whose measured phonon we took from memory), and holes, edges of d or f bands and compounds of Pb, Bi or Po weren't tested."}, "notes": ["Spin–orbit coupling is left out. Where an edge is made of the levels of Sb, other than s levels, it can change that carrier's mass severalfold, and the other values change with the mass.", "Masses are in electron masses, at the polar phonons' energy from each band edge, and α is the Fröhlich coupling. The model leaves out short-range forces, which can trap a carrier whatever its α.", "The remaining notes are on the crystal's structure and ground state.", "The gap of a halide in r²SCAN+rVV10 is typically 25 to 35% too narrow, by our tests."], "values": {"electron_frohlich_coupling": 3.27, "electron_polaron_binding_meV": 79, "electron_polaron_mass_m_e": 1.0, "hole_frohlich_coupling": 5.73, "hole_polaron_binding_meV": null, "hole_polaron_mass_m_e": null, "mean_longitudinal_polar_phonon_meV": 23}, "structure": {"cell": {"a": 7.505, "c": 36.646}, "sites": [["Cs", "6c", 0, 0, 0.1237], ["Cs", "6c", 0, 0, 0.3744], ["Cd", "3a", 0, 0, 0], ["Sb", "6c", 0, 0, 0.2446], ["Cl", "18h", 0.1601, 0.8399, 0.2071], ["Cl", "18h", 0.1621, 0.8379, 0.9586]], "relaxed_in": "r²SCAN+rVV10", "starting_structure": "a calculated one from the Open Quantum Materials Database"}, "ground_state": {"method": "r²SCAN+rVV10", "program": "dft", "energy_above_hull_meV_per_atom": 0, "magnetic_order": "none"}, "notes_on_the_results": {"notes": ["ε∞ is 3.33 and ε₀ is 8.41, and 1/ε∞ − 1/ε₀, as a mean over directions, is 0.181. The longitudinal polar modes that screen most lie between 8 and 35 meV. One mean stands for them only roughly.", "Electrons: the conductivity mass is 0.51, and α uses ⟨√m⟩² = 0.51. Summed over the polar modes, α is 3.27, and with a mean phonon of 23 meV the length √(ħ/2mω) is 17.9 Å. The polaron is bound by 79.2 meV, and its mass is 1.0.", "Holes: the conductivity mass is 1.2, and α uses ⟨√m⟩² = 1.6. Summed over the polar modes, α is 5.73, and with a mean phonon of 23 meV the length √(ħ/2mω) is 10.2 Å. The polaron is bound by 147 meV, and its mass is 35. With the band's anisotropy, the coupling is taken to add to the polaron's mass as α = 7.92 would in a round band. By direction and band, the masses run from about 0.48 to 4.6 or more, so one mass stands for them only roughly. The polaron's binding and mass count as no value, since so strongly coupled a carrier may well trap itself and hop, which a large polaron's model doesn't describe."]}, "run_times": {"this_property": ["r²SCAN+rVV10 finite-difference Γ-point phonons with their ground state (19 atoms, 32 k-points): 87 s on 16 vCPUs (AMD EPYC).", "r²SCAN DFPT permittivity and Born charges with their ground state (19 atoms, 32 k-points, further k-points of its own for the field's response): 38 s on 16 vCPUs (AMD EPYC).", "r²SCAN+rVV10 single point with band energies (19 atoms, 25 k-points, bands at 98 k-points): 25 s on 16 vCPUs (AMD EPYC).", "Together these used 40 vCPU-minutes."]}}